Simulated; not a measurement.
{"formula": "Tl2NpO2Cl4", "space_group": "C2/m", "property": "magnetic ground state among collinear orders", "method": {"name": "r²SCAN+U (U = 1 eV on Np)", "program": "dft", "known_error": "Our tests don't give its error for the magnetic order of a compound of Np or Pu, and it can choose the wrong order, or give one to a crystal that really has none."}, "notes": ["The moments are spins alone, and a site's is that within a sphere whose radius is about 0.4 of its atom's shortest bond.", "The values with spin–orbit coupling rest on a further run, with no atom moved and the spins started along c. All the others leave it out. A small change in an actinide's spin doesn't show that the coupling matters little.", "The moments on neptunium are the spins alone, without the orbital moment, which opposes the spin and is usually as large or larger. The real moments on neptunium, and their order, may be quite different, or they may vanish.", "With spin–orbit coupling a gap in r²SCAN+U is usually too narrow, so it needn't be nearer the real one than the gap without."], "caution": "Some of these results are doubtful; see the notes after them.", "structure": {"cell": {"a": 11.34, "b": 7.492, "c": 5.495, "beta": 96.96}, "sites": [["Tl", "4i", 0.3384, 0, 0.7049], ["Np", "2a", 0, 0, 0], ["O", "4i", 0.1164, 0, 0.2401], ["Cl", "8j", 0.1113, 0.2582, 0.7819]], "relaxed_in": "r²SCAN+U (U = 1 eV on Np)", "starting_structure": "a calculated one from the Alexandria database"}, "values": {"magnetic_order": "ferromagnetic", "kind_of_order_is_decided_in_this_method": false, "net_moment_μB_per_formula_unit": 1.0, "magnetisation_T": 0.05, "site_moments_μB": {"Np": 0.81, "O": -0.04}, "with_spin_orbit": {"sizes_of_spin_moments_μB": {"Np": 0.74}, "net_spin_moment_μB_per_formula_unit": 0.92}, "without_it_on_the_same_k_points": {"sizes_of_spin_moments_μB": {"Np": 0.81}, "net_spin_moment_μB_per_formula_unit": 1.0}, "list_of_orders": [{"order": "spins opposed in none of the Np–Np pairs at 5.49 Å and half at 6.80 Å", "energy_meV_per_magnetic_atom": -0.1}, {"order": "spins opposed in none of the Np–Np pairs at 5.49 Å and all at 6.80 Å", "energy_meV_per_magnetic_atom": -0.1}, {"order": "spins opposed in all of the Np–Np pairs at 5.49 Å and half at 6.80 Å", "energy_meV_per_magnetic_atom": -0.1}, {"order": "spins opposed in all of the Np–Np pairs at 5.49 Å and all at 6.80 Å", "energy_meV_per_magnetic_atom": -0.1}, {"order": "parallel spins", "energy_meV_per_magnetic_atom": 0}]}, "ground_state": {"method": "r²SCAN+U", "program": "dft", "energy_above_hull_meV_per_atom": 40}, "notes_on_the_results": {"notes": ["By their coarse meshes of k-points, the list's energies can be several meV off.", "The lowest orders that were compared lie within 1 meV per magnetic atom of each other, so in this method the crystal would order only below about 10 K, if at all, unless other pairs of spins couple more strongly.", "The magnetic order is undecided, since the lowest states are too close to rank with confidence. One of them has opposed spins and no net moment, and the values are for another.", "No state is clearly lower than this one, of those found from seven collinear starts. The list's distances and energies, per Np, are from rougher runs with fewer k-points, on the structure relaxed from parallel spins. With the full k-points, and relaxed only where that promised a gain, the best other state lies 0.1 meV per Np lower. That is so slight that parallel spins are shown by convention. The gap depends on the order: in r²SCAN+U and on the same k-points, another state, with opposed spins and no net moment, has a gap that is 0.11 eV wider. The list leaves out further states, from 0.0 up.", "The electrons with a U may settle in several states, and this is the lowest that a search found in this cell."]}}